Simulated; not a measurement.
{"formula": "BaZnGaF7", "space_group": "P2_1/c", "property": "point defect", "of": {"defect": "Si on Ga's site"}, "method": {"name": "HSE06 supercell at one k-point, with the atoms held where r²SCAN left them after a search in PBEsol, and corrected for its size", "program": "VASP 6.6.1, with our DFT code for the band gap and the permittivities, and pydefect 0.10.1 for the correction"}, "notes": ["Charges from +1 to −1 were calculated, in a supercell of 80 atoms whose images lie 10.1 Å apart. There, at one mean-value k-point, away from Γ, VASP relaxed eleven defect structures with PBEsol, and then, with r²SCAN, the best at each charge that the defect held. A relaxation stops, often at its first step in the second functional, once it is predicted to gain under 4 meV more in the first or 8 meV in the second, and that gain is counted. One that runs out of steps may have up to 50 meV left. The size correction (after Kumagai and Oba) uses a static permittivity of 8.1 to 10.3 by axis.", "Only the nearest neighbours are listed, so longer bonds may be left out.", "The remaining notes are on the crystal's structure and ground state.", "The gap of a halide in r²SCAN is typically 25 to 35% too narrow, by our tests."], "caution": "Some of these results are doubtful; see the notes after them.", "structure": {"cell": {"a": 5.381, "b": 10.792, "c": 9.053, "beta": 94.91}, "sites": [["Ba", "4e", 0.2221, 0.1682, 0.0406], ["Zn", "4e", 0.1825, 0.5631, 0.1145], ["Ga", "4e", 0.31, 0.6204, 0.7388], ["F", "4e", 0.0152, 0.5209, 0.7254], ["F", "4e", 0.1106, 0.7329, 0.2096], ["F", "4e", 0.1509, 0.095, 0.5018], ["F", "4e", 0.2886, 0.5919, 0.5304], ["F", "4e", 0.3327, 0.6511, 0.9431], ["F", "4e", 0.4007, 0.2112, 0.7798], ["F", "4e", 0.4997, 0.5294, 0.2376]], "relaxed_in": "r²SCAN", "starting_structure": "a measured one from the Crystallography Open Database"}, "values": {"host_band_gap_eV": 7.4, "stable_charges": null, "transition_levels": [{"charges": "+1/-1", "above_valence_band_eV": null, "below_conduction_band_eV": null}]}, "ground_state": {"method": "r²SCAN", "program": "our DFT code", "energy_above_hull_meV_per_atom": 0, "magnetic_order": "none"}, "notes_on_the_results": {"notes": ["VASP then ran HSE06 on three of the defect's structures and on the perfect cell, with the atoms held. Those are the states that were stable in r²SCAN or might become so, and the hybrid hasn't tested any other charge. The valence-band top is the perfect cell's highest level, moved by r²SCAN's step from its k-point to the true top, and the gap of 7.4 eV is HSE06's by our DFT code.", "The study in r²SCAN has these doubts. An electron traps itself beside it by 0.89 eV, and in the perfect crystal by 0.76 eV, so the defect hardly binds it, and the energy and levels at a charge of 0 aren't counted. The hybrid ran only on its structures, so a level beside a charge of 0 isn't settled here either.", "As the Fermi level rises through the gap, the defect's charge seems to go from +1 to −1. (+1/−1) isn't settled: at a charge of 0, the study in r²SCAN, with self-interaction taken out, traps its electron, and the hybrid binds it less than that study does, and by under 0.6 eV if at all, on a structure from that study. Whatever that state's energy, the charges +1 and −1 cross 7.20 eV above the valence-band top and 0.20 eV below the conduction-band bottom, so the donor level is at least that deep. The charge of −1 may not be stable at all, since the state at a charge of 0 may lie lower.", "Counting from the valence-band top, the study from r²SCAN's energies, in the same gap, has (+1/0) at 6.52 eV. That study's energy at a charge of 0 isn't plain r²SCAN's, whose self-interaction tends to spread a carrier. The trapped electron's energy is taken from its orbital, as calculated in the same structure without that carrier. Not all of that study's levels are settled.", "At a charge of +1, it has 6 F at 1.68 to 1.72 Å, where Ga had 6 F at 1.86 to 1.92 Å. At a charge of −1, it has 3 F at 1.74 to 1.91 Å, where Ga had 6 F at 1.86 to 1.92 Å (of which 3 F are now 2.26 to 2.53 Å away), and 2 F atoms have moved 0.7 Å away from the defect's site.", "With self-interaction taken out, the study in r²SCAN traps an electron 0.89 eV from the conduction-band bottom, at a charge of 0. Methods can differ by half an eV or more on such a carrier, even on one structure.", "These further numbers aren't settled. A state at a charge of 0 isn't counted, since a carrier is bound less than in r²SCAN with its self-interaction taken out. If it is counted, then by HSE06's own states, at +1, 0 and −1, (+1/0) lies 0.04 eV inside the conduction band.", "No starting structure put a second electron into the first one's distortion, so a state with two may lie lower than any here, which would deepen its level or add one.", "HSE06 often makes so wide a gap too narrow, by a few tenths of an eV or, in the widest, by over 2 eV, so levels may lie further from one edge or both than is given, and one just inside the true gap may be missed."], "on_the_method": {"known_error": "Twenty donors' levels were 0.13 eV from measured ones on average, but the eight deeper than 0.1 eV were 0.3 off and the worst 1.2."}}, "run_times": {"this_property": ["Our DFT code, r²SCAN single point (40 atoms, 24 k-points): 7 s on 16 vCPUs (AMD EPYC 9R45).", "Our DFT code, HSE06 single point with band energies (40 atoms, 12 k-points, bands at 1 k-point): 6.2 min on 16 vCPUs (Intel Xeon).", "Our DFT code, r²SCAN single point with band energies (40 atoms, 40 k-points, bands at 4 k-points): 14 s on 16 vCPUs (AMD EPYC).", "Our DFT code, r²SCAN DFPT Γ-point phonons, permittivity and Born charges with their ground state (40 atoms, 24 k-points, further k-points of its own for the field's response): 2.0 min on 16 vCPUs (AMD EPYC).", "pydefect, finite-size charge corrections, 20 runs: 2 to 4 s each on 4 vCPUs, summing to 51 s.", "Its runs, timed or not, include those on the perfect crystal, and the semilocal search for the defect's structures."]}}